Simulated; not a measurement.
{"formula": "La8IrAu2C", "space_group": "P-1", "property": "plasma frequency and Fermi velocity", "method": {"name": "r²SCAN", "program": "The DFT code and BoltzTraP2 26.3.1", "known_error": "In our tests on 28 metals, its plasma frequencies missed the measured ones by 13% in the median and were mostly too high, most of all in the magnets Fe and FeSn, at 1.7 and 2.6 times the measured."}, "notes": ["BoltzTraP2 interpolated the bands from 2282 irreducible k-points. The sums over the Fermi surface are at 300 K, without spin–orbit coupling. The plasma frequency is Drude's, unscreened. All electrons are taken to have one mean free path λ, which isn't calculated. Correlations that make electrons heavier are left out.", "These are the figures of the magnetic order that is given, and can change much with that order.", "The remaining notes are on the crystal's structure and ground state.", "r²SCAN can give a metal moments that are too large, or that the real one lacks, and can choose the wrong order."], "structure": {"cell": {"a": 6.749, "b": 7.223, "c": 7.804, "alpha": 95.9, "beta": 103.17, "gamma": 92.54}, "sites": [["La", "2i", 0.1647, 0.6977, 0.4222], ["La", "2i", 0.2239, 0.6292, 0.9649], ["La", "2i", 0.2388, 0.1849, 0.3143], ["La", "2i", 0.2709, 0.0887, 0.7856], ["Ir", "1a", 0, 0, 0], ["Au", "2i", 0.4394, 0.4624, 0.6867], ["C", "1b", 0, 0, 0.5]], "relaxed_in": "r²SCAN", "starting_structure": "a calculated one from the Alexandria database"}, "values": {"plasma_frequency_eV": 1.84, "rms_fermi_velocity_1e5_m_per_s": 2.13, "resistivity_times_mean_free_path_1e-16_ohm_m2": 33.2, "lowest_plasma_frequency_eV": 1.75, "highest_plasma_frequency_eV": 1.93, "resistivity_times_mean_free_path_along_best_axis_1e-16_ohm_m2": 30.9, "resistivity_times_mean_free_path_along_worst_axis_1e-16_ohm_m2": 36.3, "spin_polarisation_of_current_percent": 13}, "ground_state": {"method": "r²SCAN", "program": "dft", "energy_above_hull_meV_per_atom": 75, "magnetic_order": "ferromagnetic"}, "notes_on_the_results": {"notes": ["The plasma frequency is 1.93 eV at 20° from c, 1.85 at 17° from [111] and 1.75 at 20° from [1−10], with a root mean square of 1.84.", "The resistivity times λ is 30.9 × 10⁻¹⁶ Ω m² at 22° from c, 32.7 at 13° from [111] and 36.3 at 16° from [1−10], with a harmonic mean of 33.2.", "The mean plasma frequency is 1.38 eV for the majority spin and 1.22 eV for the minority spin, which add in squares. In these sums the two spins have 0.49 and 0.38 states per eV and atom, with root-mean-square velocities of 2.13 and 2.13 × 10⁵ m/s. With one relaxation time, the current's spin polarisation is 13%, in favour of the majority spin."]}, "run_times": {"this_property": ["r²SCAN single point with band energies, 11 runs (12 atoms, 280 k-points, spin-polarised): from 2.2 min (bands at 402 k-points) to 8.2 min (bands at 571 k-points) on 16 vCPUs, summing to 46 min.", "BoltzTraP2, band interpolation and Boltzmann transport, 4 runs (12 atoms, 16 bands): from 4 s (101 irreducible k-points) to 29 s (2,282 irreducible k-points) on 4 vCPUs, summing to 43 s.", "Together these used 12 vCPU-hours."]}}